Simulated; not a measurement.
{"material": "amorphous SiO₂/largely crystalline HfO₂ with an oxide layer of 75% Gd and 25% Lu", "family": "dipole layers between amorphous silica and largely crystalline hafnia", "design": {"dopant": "Gd", "codopant": "Lu", "share": 25}, "added_cations_1e14_per_cm2": {"Gd": 5.44, "Lu": 1.81}, "method": "Learned potentials made this structure. NEP89 quenched the two films, and PET-MAD relaxed them, and then, with every mass set to 25 u, melted the middle of the stack at 5000 K, held it at 3200 K for 4.5 ps, cooled it to 1400 K in 9 ps and then to 100 K, and relaxed it. r²SCAN in VASP at 420 eV (PAW, Γ point, dipole correction) then relaxed it for up to 12 steps, towards 0.12 eV/Å. Atoms tagged 0 stayed where the potentials put them, and those tagged 2 moved as one body. A threshold shift is the vacuum step of a blank, which is the same stack with a layer of HfO₂, less this stack's. The learned potential is poor for open 4f shells, so it melted Y in place of Gd, and only the DFT relaxation tells the two apart. There Gd is trivalent, with its 4f electrons held in the core, so their levels are left out of the gap. Our DFT code has no PAW file of Eu, Gd or Yb with 4f in the core, so VASP calculated these cells. The undoped ones are our DFT code's.", "check_against_measurements": "This method missed its check: for six elements, differences between mean shifts were 0.32 V off, where 0.25 was allowed and predicting no change gives 0.44. That supports a large change's direction, and not its size. The other quantities are unchecked. Measured with Gd alone, in other stacks: about −0.35 V from a cap of unknown dose, though +0.11 V without the gate's silicon overlayer (Caraveo-Frescas et al., Applied Physics Letters, 2012). No measured shift was compared for Lu.", "limits": "There is no silicon channel, gate metal or fixed charge, and the layer was put at the interface by hand. The potentials have no explicit long-range electrostatics. PET-MAD's energies favour large dipoles more than r²SCAN's do, so it probably exaggerates differences between layers. The slab's free faces can set its gap. The melt's height is fixed by an assumed volume for each oxide, which the added thickness mostly repeats.", "note": "This is one small glass. Its step scatters from glass to glass by 0.6 to 1.2 V, depending on the layer, so only the mean of many is a prediction. A state's shares are of its weight inside VASP's PAW spheres, and another division would give other shares.", "zero_of_the_shifts": "The blank only adds HfO₂ to HfO₂, which should shift nothing, yet its vacuum step lies 0.26 ± 0.05 V from that of the stack with no layer, for an unknown cause. So the zero of these shifts is unsure by about that much, and those from the blank were mostly more negative than the measured ones.", "threshold_shift_of_all_cells_V": {"mean": -0.464, "standard_error": 0.085, "cells": 128, "mean_from_the_stack_with_no_layer": -0.2}, "r2SCAN": {"vacuum_step_hafnia_less_silica_eV": -0.342, "slab_gap_eV": 4.051, "highest_filled_state_shares": {"O": 0.94, "Si": 0.0, "Hf": 0.05, "Gd": 0.0, "Lu": 0.0}, "lowest_empty_state_shares": {"O": 0.36, "Si": 0.15, "Hf": 0.07, "Gd": 0.35, "Lu": 0.07}, "threshold_shift_V": -1.353, "largest_force_left_eV_per_angstrom": 0.139, "dopants": {"Gd": {"effective_coordination_number": 5.44, "oxygen_bond_angstrom": 2.309, "share_of_its_oxygens_on_Si": 0.37, "share_of_its_oxygens_on_Hf": 0.73}, "Lu": {"effective_coordination_number": 4.22, "oxygen_bond_angstrom": 2.107, "share_of_its_oxygens_on_Si": 0.43, "share_of_its_oxygens_on_Hf": 0.43}}, "Si_O_Si_bridges": 40, "oxygens_on_one_Si": 16, "O_O_bonds": 0}, "structure_from_the_learned_potentials": {"cell_angstrom": [10.5, 10.5, 29.0], "elements": "O O O O O Si Si O O O O O O O Si O O Si O O O Si Si Si Si O O Si O O O Si O Si O O O O O O O Si O O O Si O Si O O Si Si O O Si O Si O O Si Si O O O Si O Si O O Si O Si O O O O Hf Hf O Hf Hf O O O O O O O O Hf O O Hf Hf O Hf O Hf Hf O O O Hf O Hf Hf O Hf O Hf O O O O Hf O Hf Hf O Hf O Hf O Hf O O O O O O O O O O O O O O O Hf Hf Hf O O Gd Lu O Gd O O O O Gd Lu O O O O Gd O O Gd Gd O", "tags": "00010000110000011110000101110100111110010010011010111110110100111001111021121221221111122221212221111121122211212212122211121112221211222121211211111111111111111111", "positions_angstrom": [[8.595, 2.858, 5.074], [7.49, 2.323, 7.384], [4.572, 2.184, 7.668], [5.331, 5.966, 12.599], [8.938, 7.068, 8.325], [7.246, 3.088, 5.975], [4.482, 1.883, 6.079], [7.182, 4.684, 6.257], [7.644, 3.099, 11.746], [3.518, 1.521, 9.618], [0.291, 10.341, 7.738], [3.583, 8.041, 5.622], [9.866, 8.601, 6.032], [5.073, 6.066, 6.186], [10.054, 2.414, 5.676], [0.122, 6.46, 12.191], [0.184, 9.128, 15.077], [4.357, 2.89, 9.133], [3.864, 3.826, 12.751], [5.875, 2.416, 5.395], [7.478, 7.368, 6.224], [3.532, 6.531, 6.226], [8.811, 2.454, 8.306], [4.302, 10.124, 12.149], [6.568, 6.095, 6.761], [8.534, 3.618, 9.344], [1.69, 10.376, 10.059], [4.526, 2.561, 13.471], [2.935, 6.519, 7.747], [3.602, 4.336, 9.341], [10.207, 0.818, 5.338], [3.209, 9.513, 6.21], [2.718, 6.02, 12.039], [0.81, 9.275, 10.858], [2.662, 10.178, 15.727], [4.304, 1.251, 12.535], [8.962, 1.118, 9.265], [2.65, 5.409, 5.412], [6.499, 6.269, 8.382], [4.185, 9.782, 10.52], [4.184, 0.282, 5.834], [2.167, 3.931, 5.953], [1.285, 5.59, 9.819], [8.343, 9.506, 7.851], [10.048, 2.59, 7.286], [7.656, 6.731, 9.431], [6.112, 2.808, 13.821], [9.527, 10.202, 8.748], [7.532, 5.488, 10.527], [0.786, 3.398, 5.25], [3.885, 5.443, 12.992], [1.302, 9.412, 19.167], [9.83, 9.356, 10.08], [5.81, 9.65, 12.542], [1.393, 6.437, 11.24], [2.064, 4.099, 7.588], [3.183, 10.395, 9.371], [3.128, 9.49, 13.041], [1.741, 9.798, 5.614], [7.28, 3.877, 10.362], [8.673, 8.107, 7.056], [3.147, 9.31, 7.812], [1.624, 7.931, 10.625], [0.799, 2.209, 13.36], [10.353, 2.677, 14.553], [3.262, 2.797, 5.549], [2.335, 5.307, 8.658], [7.397, 8.033, 10.31], [5.858, 3.224, 9.819], [7.589, 2.452, 13.234], [0.253, 9.489, 12.355], [0.245, 10.005, 6.148], [3.942, 2.698, 23.859], [0.219, 9.83, 20.287], [4.885, 1.164, 18.133], [1.5, 2.698, 23.92], [8.922, 1.029, 19.714], [2.65, 4.447, 23.494], [9.15, 7.947, 21.906], [1.004, 2.748, 18.586], [0.061, 6.196, 22.396], [9.191, 9.702, 23.856], [4.727, 6.118, 20.202], [2.357, 0.112, 18.882], [8.057, 8.535, 13.26], [7.543, 1.245, 18.096], [8.21, 9.674, 19.414], [9.19, 2.701, 23.858], [6.749, 2.699, 23.913], [2.649, 0.947, 23.493], [6.43, 0.949, 22.095], [7.781, 2.771, 20.089], [7.896, 4.448, 23.487], [3.827, 4.388, 19.677], [1.5, 9.695, 23.919], [0.063, 2.699, 22.39], [9.152, 0.955, 21.902], [9.895, 10.174, 16.575], [3.818, 1.058, 19.872], [5.12, 2.708, 20.25], [1.742, 6.615, 16.535], [4.326, 8.499, 17.579], [2.649, 7.946, 23.496], [7.752, 0.83, 13.224], [0.867, 6.596, 18.4], [5.311, 6.199, 22.386], [6.426, 4.449, 22.096], [7.896, 7.948, 23.488], [7.73, 4.208, 17.904], [3.711, 1.149, 16.421], [3.902, 0.949, 21.908], [9.287, 6.825, 17.951], [6.75, 6.2, 23.911], [3.943, 9.701, 23.865], [8.373, 7.593, 19.685], [3.901, 7.953, 21.909], [4.455, 7.957, 19.504], [7.899, 0.949, 23.485], [1.178, 0.948, 22.104], [0.065, 9.696, 22.389], [10.329, 6.222, 20.221], [8.922, 4.488, 19.781], [10.402, 4.417, 18.165], [5.312, 2.699, 22.387], [8.547, 6.264, 14.704], [10.306, 2.717, 20.261], [2.279, 5.059, 18.598], [1.176, 4.45, 22.108], [1.502, 6.196, 23.926], [3.945, 6.199, 23.862], [4.942, 9.809, 20.204], [6.75, 9.7, 23.914], [2.167, 7.994, 19.392], [8.007, 9.685, 16.129], [9.147, 4.455, 21.903], [3.898, 4.453, 21.906], [9.191, 6.198, 23.867], [2.551, 2.681, 19.886], [1.178, 7.943, 22.107], [6.711, 9.892, 14.529], [5.311, 9.7, 22.39], [6.418, 2.841, 18.555], [7.632, 5.888, 20.22], [6.427, 7.95, 22.097], [1.383, 0.154, 13.886], [9.924, 7.639, 13.769], [2.309, 2.5, 17.07], [6.439, 9.847, 17.874], [8.759, 3.078, 14.201], [5.705, 8.168, 14.918], [3.547, 5.818, 14.577], [3.757, 2.479, 14.911], [7.833, 9.69, 11.482], [6.775, 6.856, 13.696], [0.447, 8.924, 17.863], [5.497, 0.353, 15.703], [10.28, 1.143, 18.16], [0.352, 3.981, 15.419], [9.047, 5.083, 16.442], [6.461, 7.906, 18.975], [10.305, 1.286, 15.456], [3.477, 8.063, 15.661], [2.5, 4.556, 16.11], [4.794, 4.002, 17.989]]}, "structure_after_r2SCAN": {"cell_angstrom": [10.5, 10.5, 29.0], "elements": "O O O O O Si Si O O O O O O O Si O O Si O O O Si Si Si Si O O Si O O O Si O Si O O O O O O O Si O O O Si O Si O O Si Si O O Si O Si O O Si Si O O O Si O Si O O Si O Si O O O O Hf Hf O Hf Hf O O O O O O O O Hf O O Hf Hf O Hf O Hf Hf O O O Hf O Hf Hf O Hf O Hf O O O O Hf O Hf Hf O Hf O Hf O Hf O O O O O O O O O O O O O O O Hf Hf Hf O O Gd Lu O Gd O O O O Gd Lu O O O O Gd O O Gd Gd O", "tags": "00010000110000011110000101110100111110010010011010111110110100111001111021121221221111122221212221111121122211212212122211121112221211222121211211111111111111111111", "positions_angstrom": [[8.595, 2.858, 5.074], [7.49, 2.323, 7.384], [4.572, 2.184, 7.668], [5.402, 5.812, 12.386], [8.938, 7.068, 8.325], [7.246, 3.088, 5.975], [4.482, 1.883, 6.079], [7.182, 4.684, 6.257], [7.685, 3.079, 11.704], [3.548, 1.479, 9.6], [0.291, 10.341, 7.738], [3.583, 8.041, 5.622], [9.866, 8.601, 6.032], [5.073, 6.066, 6.186], [10.054, 2.414, 5.676], [0.19, 6.422, 12.171], [0.292, 9.112, 14.932], [4.357, 2.876, 9.14], [3.875, 3.716, 12.521], [5.875, 2.416, 5.395], [7.478, 7.368, 6.224], [3.532, 6.531, 6.226], [8.811, 2.454, 8.306], [4.345, 9.985, 12.065], [6.568, 6.095, 6.761], [8.532, 3.635, 9.317], [1.713, 10.344, 10.022], [4.49, 2.458, 13.297], [2.935, 6.519, 7.747], [3.606, 4.327, 9.331], [10.207, 0.818, 5.338], [3.209, 9.513, 6.21], [2.8, 5.978, 11.846], [0.846, 9.21, 10.774], [2.731, 10.116, 15.585], [4.221, 1.113, 12.42], [8.947, 1.11, 9.272], [2.65, 5.409, 5.412], [6.499, 6.269, 8.382], [4.198, 9.684, 10.438], [4.184, 0.282, 5.834], [2.167, 3.931, 5.953], [1.224, 5.519, 9.769], [8.343, 9.506, 7.851], [10.048, 2.59, 7.286], [7.657, 6.73, 9.43], [6.062, 2.716, 13.686], [9.527, 10.202, 8.748], [7.562, 5.489, 10.531], [0.786, 3.398, 5.25], [3.944, 5.333, 12.788], [1.379, 9.274, 18.939], [9.856, 9.311, 10.03], [5.886, 9.621, 12.408], [1.412, 6.381, 11.166], [2.064, 4.099, 7.588], [3.202, 10.359, 9.33], [3.244, 9.268, 12.992], [1.741, 9.798, 5.614], [7.285, 3.88, 10.352], [8.673, 8.107, 7.056], [3.147, 9.31, 7.812], [1.618, 7.856, 10.488], [0.684, 2.144, 13.115], [10.344, 2.61, 14.383], [3.262, 2.797, 5.549], [2.335, 5.307, 8.658], [7.375, 8.018, 10.316], [5.868, 3.21, 9.814], [7.576, 2.418, 13.182], [0.341, 9.419, 12.276], [0.245, 10.005, 6.148], [4.014, 2.569, 23.603], [0.291, 9.675, 20.058], [4.965, 1.064, 17.918], [1.572, 2.568, 23.664], [8.981, 0.929, 19.5], [2.722, 4.317, 23.238], [9.222, 7.817, 21.649], [1.064, 2.637, 18.383], [0.133, 6.067, 22.139], [9.263, 9.572, 23.6], [4.794, 5.98, 19.95], [2.434, -0.02, 18.686], [8.177, 8.578, 13.098], [7.638, 1.147, 17.872], [8.263, 9.572, 19.24], [9.262, 2.572, 23.602], [6.821, 2.57, 23.657], [2.721, 0.817, 23.237], [6.502, 0.82, 21.838], [7.848, 2.663, 19.871], [7.968, 4.319, 23.231], [3.902, 4.261, 19.435], [1.572, 9.566, 23.662], [0.135, 2.569, 22.133], [9.224, 0.826, 21.646], [9.958, 10.109, 16.415], [3.891, 0.939, 19.641], [5.194, 2.586, 20.011], [1.696, 6.509, 16.282], [4.394, 8.339, 17.349], [2.721, 7.816, 23.239], [7.782, 0.808, 13.157], [0.939, 6.481, 18.171], [5.383, 6.07, 22.129], [6.498, 4.32, 21.84], [7.968, 7.818, 23.231], [7.81, 4.09, 17.701], [3.78, 1.071, 16.244], [3.974, 0.82, 21.652], [9.348, 6.712, 17.761], [6.822, 6.07, 23.655], [4.015, 9.572, 23.609], [8.447, 7.481, 19.491], [3.973, 7.823, 21.652], [4.535, 7.818, 19.271], [7.971, 0.82, 23.229], [1.25, 0.818, 21.848], [0.137, 9.567, 22.133], [10.418, 6.09, 19.986], [8.999, 4.381, 19.541], [10.491, 4.304, 17.944], [5.384, 2.569, 22.13], [8.542, 6.263, 14.454], [10.369, 2.594, 20.027], [2.382, 4.975, 18.351], [1.248, 4.32, 21.852], [1.574, 6.067, 23.67], [4.017, 6.07, 23.606], [5.008, 9.685, 19.946], [6.822, 9.57, 23.657], [2.242, 7.858, 19.146], [8.091, 9.566, 15.963], [9.219, 4.325, 21.647], [3.97, 4.323, 21.649], [9.263, 6.069, 23.611], [2.637, 2.566, 19.636], [1.25, 7.814, 21.85], [6.808, 9.786, 14.395], [5.383, 9.57, 22.134], [6.508, 2.725, 18.337], [7.728, 5.773, 20.008], [6.499, 7.82, 21.84], [1.485, 0.16, 13.746], [9.986, 7.643, 13.689], [2.345, 2.356, 16.881], [6.496, 9.724, 17.702], [8.719, 3.05, 14.176], [5.831, 8.048, 14.64], [3.615, 5.703, 14.36], [3.696, 2.375, 14.711], [7.88, 9.796, 11.359], [6.886, 6.846, 13.288], [0.5, 8.815, 17.644], [5.53, 0.247, 15.48], [10.358, 1.021, 17.971], [0.415, 3.893, 15.212], [9.088, 5.012, 16.195], [6.532, 7.767, 18.792], [10.337, 1.226, 15.291], [3.567, 7.99, 15.366], [2.564, 4.458, 15.945], [4.861, 3.855, 17.744]]}, "run_times": ["melt and quench of 2 cells with the learned potential PET-MAD, 64 runs (164 atoms): 1,991 to 5,593 s each on 4 vCPUs (AMD EPYC, Intel Xeon).", "r²SCAN relaxation in VASP, 128 runs (164 atoms): 2,190 to 6,919 s each on 16 vCPUs (AMD EPYC, Intel Xeon).", "a step, with no result as it stopped with an error, 8 runs: 3,705 to 4,633 s each on 16 vCPUs (AMD EPYC, Intel Xeon)."]}